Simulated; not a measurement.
{"formula": "Os2Si3", "space_group": "Pbcn", "property": "relaxed structure and ground state", "method": {"name": "PBE0", "program": "dft", "in_general": "The crystal is relaxed with density functional theory in a plane-wave PAW code, using PBE0, a hybrid functional with a quarter of exact exchange, with spin. DFT starts from a learned potential's guess (PET-MAD or PET-OMat) where that lies near the starting structure, and from the starting structure too where the guess goes far. A few collinear magnetic orders are tried wherever a moment survives, and the relaxation keeps the starting symmetry unless such an order lowers it. All this is at 0 K, for perfectly ordered crystals, without zero-point energy, spin–orbit coupling, a Hubbard U or long-range dispersion forces. Here r²SCAN relaxes each crystal first and searches its magnetic orders. PBE0 then relaxes it again on a coarser k-mesh, and its energy is corrected to the usual mesh by the change that r²SCAN shows between the two. In HSE06, where we tested it, that leaves an error of about 2 meV per atom in an insulator, and up to 20 in a metal. Where both functionals give a crystal no moments and a gap of over 0.15 eV, and r²SCAN shows that the coarser mesh displaces its structure, that is corrected in the same way.", "caveats": ["PBE0 is meant for wide gaps. In our tests, those that it put under 5 eV were 0.5 eV too wide on average, though ZnO's and AgCl's were a little too narrow."]}, "values": {"volume_Å3_per_atom": 13.84, "density_g_per_cm3": 11.15, "formation_energy_eV_per_atom": -0.596, "band_gap_eV": 2.13, "least_direct_gap_eV": 2.13, "magnetic_order": "none"}, "structure": {"cell": {"a": 11.127, "b": 8.936, "c": 5.568}, "sites": [["Os", "4c", 0, 0.0383, 0.25], ["Os", "4c", 0, 0.5762, 0.25], ["Os", "8d", 0.2451, 0.1871, 0.2372], ["Si", "8d", 0.0738, 0.2052, 0.9428], ["Si", "8d", 0.1302, 0.3928, 0.3953], ["Si", "8d", 0.181, 0.0634, 0.5898]], "relaxed_in": "PBE0", "starting_structure": "a calculated one from the Materials Project", "before_relaxation": {"space_group": "Pbcn", "cell": {"a": 11.195, "b": 8.966, "c": 5.598}, "sites": [["Os", "4c", 0, 0.0371, 0.25], ["Os", "4c", 0, 0.577, 0.25], ["Os", "8d", 0.2448, 0.1872, 0.2374], ["Si", "8d", 0.0745, 0.2043, 0.9418], ["Si", "8d", 0.1312, 0.3951, 0.397], ["Si", "8d", 0.1809, 0.0633, 0.5894]]}}, "notes_on_the_results": {"notes": ["Relaxed Os₂Si₃: space group Pbcn, 40 atoms in the primitive cell, 13.84 Å³ per atom, 11.15 g/cm³", "Neighbours: Os1 has 8 Si at 2.38 to 2.77 Å and 4 Os (2 at 2.87 and 2 at 3.03 Å). Os2 has 6 Si (2 at 2.33, 2 at 2.38 and 2 at 2.46 Å) and 4 Os (2 at 3.01 and 2 at 3.10 Å). Os3 has 7 Si at 2.36 to 2.52 Å and 4 Os (2 at 3.00, 1 at 3.01 and 1 at 3.03 Å). Si1 has 5 Os at 2.38 to 2.56 Å and 3 Si (1 at 2.63, 1 at 2.70 and 1 at 2.80 Å). Si2 has 4 Os (1 at 2.33, 1 at 2.41 and 2 at 2.46 Å) and 2 Si at 2.73 and 2.81 Å. Si3 has 5 Os at 2.36 to 2.77 Å and 4 Si at 2.63 to 2.81 Å.", "Formation energy: −0.596 eV per atom, from hcp Os (space group P6_3/mmc) and Si (space group Fd-3m).", "Magnetism: no moments. No lower state with moments came from a search in r²SCAN, or from a start with high spins in PBE0.", "r²SCAN had relaxed the crystal to 14.02 Å³ per atom.", "Band gap (PBE0): 2.13 eV, direct, at Γ. On this structure r²SCAN's gap is 1.00 eV, and direct. PBE0 is meant for wide gaps. In our tests, those that it put under 5 eV were 0.5 eV too wide on average, though ZnO's and AgCl's were a little too narrow."]}, "run_times": {"this_calculation": ["The learned potential PET-MAD, first guess at the structure, which DFT may not use (40 atoms): 28 s on 4 vCPUs (AMD EPYC).", "r²SCAN single point, 2 runs (40 atoms): 22 s (8 k-points) and 2.0 min (16 k-points, spin-polarised) on 4 vCPUs (Intel Xeon).", "r²SCAN single point, 3 runs (40 atoms): from 17 s (90 k-points) to 21 s (96 k-points) on 16 vCPUs (AMD EPYC), summing to 57 s.", "r²SCAN relaxation, 2 runs (40 atoms): 12 s (32 k-points, 2 steps) and 15 s (16 k-points, 6 steps) on 16 vCPUs (AMD EPYC).", "PBE0 single point, 2 runs (40 atoms, 8 k-points): 31 s and 92 s (spin-polarised) on 16 vCPUs (AMD EPYC).", "PBE0 single point (40 atoms, 45 k-points): 48 s on 32 vCPUs (AMD EPYC).", "PBE0 single point (40 atoms, 8 k-points, spin-polarised): 6.6 min on 16 vCPUs (AMD EPYC).", "PBE0 relaxation (40 atoms, 8 k-points, 6 steps): 92 s on 16 vCPUs (AMD EPYC).", "r²SCAN single point with band energies, 3 runs (40 atoms, 54 k-points): from 12 s (bands at 6 k-points) to 41 s (bands at 69 k-points) on 16 vCPUs (AMD EPYC), summing to 67 s.", "PBE0 single point with band energies (40 atoms, 45 k-points, bands at 2 k-points): 69 s on 32 vCPUs (AMD EPYC).", "Together these used 4.6 vCPU-hours."]}}